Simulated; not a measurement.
{"formula": "GaF3", "space_group": "R-3c", "property": "relaxed structure and ground state", "method": {"name": "PBE", "program": "dft", "in_general": "The crystal is relaxed with density functional theory in a plane-wave PAW code, using PBE, a GGA functional, with spin. DFT starts from a learned potential's guess (PET-MAD or PET-OMat) where that lies near the starting structure, and from the starting structure too where the guess goes far. A few collinear magnetic orders are tried wherever a moment survives, and the relaxation keeps the starting symmetry unless such an order lowers it. All this is at 0 K, for perfectly ordered crystals, without zero-point energy, spin–orbit coupling, a Hubbard U or long-range dispersion forces."}, "structure": {"cell": {"a": 5.114, "c": 13.256}, "sites": [["Ga", "6b", 0, 0, 0], ["F", "18e", 0.3954, 0, 0.25]], "relaxed_in": "PBE", "starting_structure": "a measured one from the Crystallography Open Database", "before_relaxation": {"space_group": "R-3c", "cell": {"a": 5.012, "c": 12.99}, "sites": [["Ga", "6b", 0, 0, 0], ["F", "18e", 0.3924, 0, 0.25]]}}, "values": {"volume_Å3_per_atom": 12.51, "density_g_per_cm3": 4.2, "formation_energy_eV_per_atom": -2.585, "band_gap_eV": 4.69, "least_direct_gap_eV": 4.69, "magnetic_order": "none"}, "measured": ["Measured at an unlisted temperature: a = 5.012 Å and c = 12.990 Å (Zeitschrift für Kristallographie - New Crystal Structures 216, 18, 2001; COD 8100893). The relaxed volume is 6.2% larger. In the measured cell, the relaxed fractional coordinates put every atom within 0.02 Å of its measured place."], "notes_on_the_results": {"notes": ["Relaxed GaF₃: space group R-3c, 8 atoms in the primitive cell, 12.51 Å³ per atom, 4.20 g/cm³", "Neighbours: Ga has 6 F at 1.92 Å [GaF₆ octahedron]. F has 2 Ga at 1.92 Å (148° apart). The shortest Ga–Ga distance is 3.69 Å.", "Formation energy: −2.585 eV per atom, from α-Ga (space group Cmce) and F₂ molecules.", "Magnetism: no moments survive from a start with parallel spins.", "Band gap (PBE): 4.69 eV, direct, at Γ."]}, "run_times": {"this_calculation": ["PBE single point, 2 runs (8 atoms): 5 s (432 k-points) and 6 s (100 k-points, spin-polarised) on 4 vCPUs.", "PBE relaxation (8 atoms, 100 k-points, 8 steps): 8 s on 4 vCPUs (AMD EPYC).", "PBE single point with band energies, 2 runs (8 atoms, 108 k-points): 1 s (bands at 3 k-points) and 3 s (bands at 65 k-points) on 4 vCPUs (AMD EPYC).", "Together these used 92 vCPU-seconds."]}}